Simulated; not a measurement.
{"formula": "Y6P2SeS3", "space_group": "C2/m", "property": "optical response and colour of a metal", "method": {"name": "r²SCAN", "program": "dft", "known_error": "In our tests on 21 metals, its reflectance near 633 nm missed the measured one by 4 percentage points in the median, but by 19 to 28 in copper, TiN and AuAl₂, and in an earlier test by 38 in VN."}, "notes": ["The spectrum is that of independent particles, without local fields or spin–orbit coupling. The free electrons' damping isn't calculated, but taken as 0.1 eV. The transitions between bands are smeared by 0.1 eV, and their lifetimes, which would smooth peaks and dips, are left out.", "A reflectance is a flat surface's at normal incidence, and the colour is that of its mirror reflection in daylight. They and ε are means over polarisations. The film is free-standing and has that mean ε, and the sunlight is AM1.5G. The sphere is far smaller than the wavelength, and a value for a range is a mean over photon energy. The dip is the lowest clear local minimum from 390 to 750 nm, and its place is only rough.", "The lowest plasmon is taken as the first energy at which ε₁ rises through zero with an ε₂ under 2, or under 5 if that zero is sharp. The strongest peak of energy loss can lie far higher."], "structure": {"cell": {"a": 17.312, "b": 3.969, "c": 7.964, "beta": 102.99}, "sites": [["Y", "4i", 0.1696, 0, 0.5786], ["Y", "4i", 0.1716, 0, 0.0957], ["Y", "4i", 0.4961, 0, 0.7353], ["P", "4i", 0.3337, 0, 0.6671], ["Se", "2a", 0, 0, 0], ["S", "2c", 0, 0, 0.5], ["S", "4i", 0.3362, 0, 0.1654]], "relaxed_in": "r²SCAN", "starting_structure": "a calculated one from the Alexandria database"}, "values": {"unscreened_plasma_energy_of_free_electrons_eV": 4.12, "least_unscreened_plasma_energy_over_polarisations_eV": 3.53, "polarisation_of_plasmon_and_onset": "in the direction in which the crystal conducts best", "lowest_plasmon_eV": 2.17, "interband_onset_eV": null, "width_of_clear_window_above_plasmon_eV": 0.27, "reflectance_percent": {"450 nm": 15, "550 nm": 8, "633 nm": 59, "650 nm": 65}, "permittivity_at_633_nm": {"ε1": -2.1, "ε2": 1.4}, "dip_in_reflectance": {"wavelength_nm": 530, "reflectance_percent": 5}, "interband_ε2": {"0.5 eV": 84, "0.75 eV": 19, "1 eV": 7.2, "1.25 eV": 3.4, "1.5 eV": 2.0, "2 eV": 1.1, "3 eV": 2.9, "5 eV": 6.3}, "plasmonic_quality_−ε1/ε2_at_633_nm": 1.5, "colour_CIELAB": {"L*": 51, "a*": 51, "b*": 12, "C*": 52}, "sunlight_absorbed_by_an_opaque_piece_percent": 40, "daylight_through_a_10_nm_film_percent": 87, "width_of_hyperbolic_range_eV": 0.0, "absorption_of_a_small_sphere_in_water_um2_per_um3": {"400 to 700 nm": 30, "700 to 1350 nm": 14}, "mean_interband_ε2_from_800_to_2500_nm": 15}, "ground_state": {"method": "r²SCAN", "program": "dft", "energy_above_hull_meV_per_atom": 11, "magnetic_order": "none"}, "notes_on_the_results": {"notes": ["The free electrons' plasma energy is 4.12 eV (4.8 along b, 3.9 at 30° from c and 3.5 at 43° from a). The plasmon is given for light polarised in the direction in which the crystal conducts best. With the transitions between bands, the lowest plasmon lies at 2.17 eV, where that polarisation's ε₁ rises through zero and ε₂, with the free electrons' part, is 0.94.", "Up to 8 eV, the mean ε₂ of the transitions between bands has a local peak of 7.7 at 6.6 eV. For light polarised in the direction in which the crystal conducts best, the ε₂ of the transitions between bands is already over 1 at 0.3 eV, the lowest energy that is looked at, so no onset is given. But it falls under 1 higher up. Counting only energies below 5 eV, it stays there longest from 1.51 eV, and that stretch ends at 2.44 eV. It stays under 1 from the plasmon up to 2.44 eV, which is a clear window of 0.27 eV.", "At 633 nm, depending on the polarisation, the reflectance runs from 56 to 64%, a contrast of 9 points by the unrounded values.", "Between 0.5 and 5 eV, a small sphere of it in water absorbs with its most prominent peak at 1.84 eV, where its cross-section for each volume is 132 μm² per μm³ and ε is −3.4 + 1.2i for the polarisation that absorbs most. The sphere's plasmon needs ε₁ near −3.5 and a small ε₂.", "From 7.20 eV to 7.78 eV, ε₁ is negative for one polarisation and positive for another. But to count as hyperbolic it has to be larger in size than ε₂ in both, and no such range is 0.05 eV wide. Within that stretch it comes nearest at 7.61 eV, where ε is −0.41 + 6.6i along b and 0.45 + 6.9i at 29° from c."]}, "run_times": {"this_property": ["r²SCAN single point with independent-particle optics (12 atoms, 240 k-points, 120-point k-mesh for the optics, 163 bands, k·p interpolation between the k-points): 56 s on 16 vCPUs (AMD EPYC)."]}}